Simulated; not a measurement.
{"formula": "KCuRhBr6", "space_group": "C2", "property": "magnetic ground state among collinear orders", "method": {"name": "r²SCAN+rVV10", "program": "dft", "known_error": "On insulators without a U in our tests, it told rightly whether a magnet has a net moment or is an antiferromagnet in 124 of 135, missed measured ordered moments by 0.4 μB on average, and gave an order to 9 of 22 that really have none. Its competing phases and elements may have used any of our builds. Put on one zero, their energies agreed within 0.13 meV per atom in nine of ten, but about one magnetic run in fifty ended in another state."}, "notes": ["The moments are spins alone, and a site's is that within a sphere whose radius is about 0.4 of its atom's shortest bond.", "A label such as Br1 counts that element's sites, in the structure's order.", "r²SCAN binds monovalent Cu in halides too weakly against divalent Cu and the metal, by 0.3 to 0.5 eV for each Cu atom in our tests against measurement. So it makes the real CuCl, CuBr and CuI unstable, and halides with less Cu too stable.", "Without a U, the gap in r²SCAN+rVV10 of a compound with moments on an open d shell can be several times too narrow."], "caution": "Some of these results are doubtful; see the notes after them.", "structure": {"cell": {"a": 6.444, "b": 11.461, "c": 7.162, "beta": 90.92}, "sites": [["K", "2a", 0, 0, 0], ["Cu", "2b", 0, 0.3353, 0.5], ["Rh", "2b", 0, 0.6731, 0.5], ["Br", "4c", 0.1417, 0.5157, 0.3043], ["Br", "4c", 0.1846, 0.823, 0.3109], ["Br", "4c", 0.193, 0.1875, 0.2859]], "relaxed_in": "r²SCAN+rVV10", "starting_structure": "a calculated one from the Alexandria database"}, "values": {"magnetic_order": "ferromagnetic", "kind_of_order_is_decided_in_this_method": false, "net_moment_μB_per_formula_unit": 1.0, "magnetisation_T": 0.044, "site_moments_μB": {"Cu": 0.52, "Rh": 0.03, "Br1": 0.04, "Br3": 0.04, "Br2": 0.09}, "list_of_orders_from_another_structure_or_filling": [{"order": "parallel spins", "energy_meV_per_magnetic_atom": 0}, {"order": "spins opposed in none of the Cu–Cu pairs at 6.44 Å, none at 6.57 Å and all at 7.16 Å", "energy_meV_per_magnetic_atom": 0.0}, {"order": "spins opposed in none of the Cu–Cu pairs at 6.44 Å, all at 6.57 Å and all at 7.16 Å", "energy_meV_per_magnetic_atom": 0.8}, {"order": "spins opposed in all of the Cu–Cu pairs at 6.44 Å, half at 6.57 Å and none at 7.16 Å", "energy_meV_per_magnetic_atom": 0.8}]}, "ground_state": {"method": "r²SCAN+rVV10", "program": "dft", "energy_above_hull_meV_per_atom": 62}, "notes_on_the_results": {"notes": ["By their coarse meshes of k-points, the list's energies can be several meV off.", "The runs in the list of orders had another structure, spin state or filling of the orbitals than the ground state, so their energies don't measure the coupling of its spins.", "The lowest orders that were compared lie within 1 meV per magnetic atom of each other, so in this method the crystal would order only below about 10 K, if at all, unless other pairs of spins couple more strongly.", "The crystal's relaxation began in space group P312 with 9 atoms in the primitive cell, and didn't keep that symmetry.", "The magnetic order is undecided, since the lowest states are too close to rank with confidence. One of them has opposed spins and no net moment, and the values are for another.", "This is the lowest state found from 21 collinear starts. The list's distances and energies, per Cu, are from rougher runs with fewer k-points, on one structure close to the final one. With the two compared states relaxed and with the full k-points, the best other state lies 0.1 meV per Cu higher. In the rougher runs, an opposed order at +0.8 meV per Cu has a gap in r²SCAN+rVV10 that is 0.10 eV wider than parallel spins'. The list leaves out further states, from +0.8 up.", "The starting structure's symmetry leaves electrons in a partly filled degenerate level, so strains that split it were tried too, and led to this state.", "Parallel spins gain 96 meV per Cu on leaving the crystal's symmetry, under which the electrons share a degenerate level's orbitals equally. That comes from filling some of those orbitals rather than others, together with the distortion, and mostly from the filling if the atoms hardly move."]}}